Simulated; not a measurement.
{"formula": "Na6Be8O11", "space_group": "P-1", "property": "spin–orbit splittings at the band edges", "method": {"name": "r²SCAN with spin–orbit coupling", "program": "dft", "known_error": "In our tests on 11 semiconductors with no atom heavier than tellurium, r²SCAN's split-off energies were typically 5% under the measured ones (in Carrier and Wei, arXiv:cond-mat/0403409), while its gaps are usually too narrow, and its spin splittings have had only one test against measurement (Sakano et al., arXiv:1205.3005)."}, "notes": ["The bands, and so the gap, were made self-consistent with spin–orbit coupling, with no atom moved.", "The crystal has an inversion, which with time reversal keeps every level twofold, so no band's spins are split.", "Coordinates of k are in the reciprocal axes of the conventional cell.", "The remaining notes are on the crystal's structure and ground state.", "The gap in r²SCAN is typically 20 to 30% too narrow, by our tests."], "values": {"r²SCAN_gap_without_the_coupling_eV": 4.3, "r²SCAN_gap_with_the_coupling_eV": 4.3, "valence_top_at": "near k = (0.35, 0.26, −0.02)", "conduction_bottom_at": "Γ", "valence_spin_splitting_meV": 0, "valence_spin_splitting_coefficient_α_eV_Å": 0, "conduction_spin_splitting_meV": 0, "conduction_spin_splitting_coefficient_α_eV_Å": 0}, "structure": {"cell": {"a": 5.204, "b": 6.379, "c": 8.228, "alpha": 103.01, "beta": 94.43, "gamma": 103.22}, "sites": [["Na", "2i", 0.0337, 0.2584, 0.5812], ["Na", "2i", 0.1949, 0.7701, 0.7822], ["Na", "2i", 0.2208, 0.3866, 1.0003], ["Be", "2i", 0.1658, 0.9751, 0.1524], ["Be", "2i", 0.4447, 0.429, 0.3638], ["Be", "2i", 0.4642, 0.735, 0.2549], ["Be", "2i", 0.4763, 0.1364, 0.4493], ["O", "1a", 0, 0, 0], ["O", "2i", 0.2136, 0.7462, 0.149], ["O", "2i", 0.2589, 0.1723, 0.3115], ["O", "2i", 0.3311, 0.6124, 0.4914], ["O", "2i", 0.3633, 0.0501, 0.613], ["O", "2i", 0.4273, 0.4762, 0.7814]], "relaxed_in": "r²SCAN", "starting_structure": "a measured one from the Crystallography Open Database"}, "ground_state": {"method": "r²SCAN", "program": "dft", "energy_above_hull_meV_per_atom": 4, "magnetic_order": "none"}, "notes_on_the_results": {"notes": ["Without the coupling, neither edge is a threefold level that lies clear of the other bands, so no split-off energy is given."]}, "run_times": {"this_property": ["r²SCAN+SOC single point with band energies (25 atoms, 48 k-points, with a search for the band edges over many further k-points): 17 s on 16 vCPUs (AMD EPYC)."]}}